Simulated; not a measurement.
{"material": "amorphous Ta₇₁Zr₂₉ oxide", "nominal_atomic_percent": {"O": 70.19, "Ta": 21.16, "Zr": 8.64}, "how_its_cells_were_made": "The learned potential PET-MAD-S 1.6 cooled 6 melts of about 104 atoms (starting temperature 4200 to 4500 K) at 92 to 99 K/ps, with its pressure corrected to DFT's, to 45% of their starting temperature, and then to 300 K in a few ps. VASP, in r²SCAN+rVV10 without spin, then relaxed each glass's atoms and volume at 0 K. Springs kept the hot anions from pairing. So fast a quench leaves more disorder than a real glass has, and the composition may really crystallise or unmix.", "cell": "Number 6 of 6. One cell's values scatter about the glass's.", "atoms_in_the_cell": {"O": 73, "Ta": 22, "Zr": 9}, "structure": {"method": "A learned potential's quench, last relaxed in r²SCAN+rVV10 by our DFT code.", "cubic_cell_side_angstrom": 11.265, "positions_angstrom": {"O": [[2.14, 8.96, 4.95], [11.15, 3.89, 2.73], [2.98, 3.86, 10.55], [9.26, 8.97, 9.52], [6.2, 9.07, 5.35], [4.28, 4.03, 3.39], [3.26, 6.78, 4.18], [0.72, 2.37, 10.39], [8.91, 3.41, 5.86], [11.08, 1.33, 1.6], [2.36, 5.43, 2.19], [1.25, 9.62, 2.47], [9.4, 7.64, 2.4], [5.08, 7.91, 11.16], [5.39, 9.5, 8.95], [6.62, 3.68, 10.8], [4.3, 2.89, 8.61], [2.08, 2.82, 1.56], [10.27, 5.09, 7.66], [8.13, 5.75, 1.02], [4.43, 6.19, 9.15], [4.84, 6.91, 6.32], [9.95, 1.84, 4.04], [7.44, 7.39, 9.94], [7.31, 9.62, 11.21], [8.42, 7.3, 4.91], [0.98, 7.04, 6.48], [10.83, 5.46, 5.19], [5.75, 1.37, 3.82], [0.91, 10.8, 11.2], [9.99, 6.77, 10.47], [6.9, 7.84, 1.9], [1.62, 3.44, 7.83], [9.6, 0.26, 10.32], [6.94, 2.93, 7.97], [8.61, 4.85, 9.44], [9.53, 2.44, 8.41], [2.72, 5.39, 6.25], [0.46, 7.43, 3.38], [8.7, 4.64, 3.51], [7.88, 11.14, 4.83], [2.96, 9.33, 10.67], [9.42, 2.88, 0.47], [5.93, 10.25, 2.91], [5.71, 0.73, 6.48], [0.19, 4.79, 0.11], [3.14, 0.99, 10.44], [1.49, 7.25, 0.68], [3.02, 0.14, 2.29], [9.94, 7.88, 7.14], [3.97, 10.75, 4.77], [7.48, 1.19, 1.37], [1.24, 5.77, 8.84], [10.18, 9.29, 0.64], [9.59, 10.71, 2.67], [7.7, 5.73, 7.16], [0.73, 8.28, 9.64], [5.66, 3.92, 5.97], [0.52, 3.33, 5.72], [6.2, 6.2, 4.34], [3.5, 2.45, 5.94], [11.14, 10.82, 8.49], [2.07, 1.05, 7.91], [3.11, 8.46, 7.59], [10.5, 9.49, 4.54], [1.35, 0.6, 4.91], [9.95, 0.45, 6.47], [3.71, 8.45, 2.22], [7.82, 11.02, 8.39], [4.68, 5.2, 0.66], [4.69, 2.46, 1.13], [4.84, 10.65, 0.62], [7.39, 8.23, 7.61]], "Ta": [[2.76, 10.89, 0.36], [0.81, 5.06, 6.99], [7.2, 9.4, 9.27], [11.02, 9.78, 10.04], [8.5, 3.96, 7.53], [5.9, 11.02, 4.75], [1.8, 1.95, 6.33], [9.52, 0.6, 8.37], [3.65, 3.96, 1.64], [10.68, 9.07, 2.54], [8.29, 4.27, 11.16], [6.67, 7.42, 5.99], [10.17, 3.81, 4.33], [2.79, 7.51, 6.06], [2.35, 10.59, 3.92], [5.37, 8.91, 1.39], [9.65, 0.11, 4.65], [5.31, 2.47, 7.05], [2.18, 7.2, 2.54], [0.57, 6.4, 10.49], [2.28, 2.43, 9.46], [0.32, 3.05, 1.05]], "Zr": [[5.64, 0.9, 1.87], [8.92, 6.9, 8.52], [7.82, 6.37, 3.12], [4.83, 4.53, 10.04], [3.99, 8.15, 9.42], [9.32, 0.7, 0.97], [10.48, 7.52, 5.36], [4.45, 5.16, 4.98], [8.48, 7.92, 0.35]]}}, "density": {"method": "The volume that VASP's r²SCAN+rVV10 gave after the learned potential's quench.", "known_error": "It was 4% from the measured density (root mean square) in 45 oxide glasses and dense films.", "g_per_cm3": 6.93}, "thermal_conductivity": {"method": "Calculated by the harmonic theory of Allen and Feldman, in r²SCAN+rVV10 without spin, by our plane-wave PAW DFT code. That relaxed the cell's atoms again at its volume, to 0.003 eV/Å, and found its force constants by perturbation theory, at 500 eV and Γ. They were interpolated to 4×4×4 wavevectors, with the long-ranged forces of the Born charges. A mode's diffusivity sums its couplings to the others by the heat flux, and we gave that sum's delta function a Gaussian's standard deviation of 1 meV, which is four spacings of the lower half of the modes. The modes have Bose–Einstein statistics, and the structure is frozen at every temperature. Anharmonicity, the long free paths of sound waves, any electrons' heat and a film's interfaces are left out.", "known_error": "It usually reads low, and it failed its check on films. For about 55 bulk oxide glasses at room temperature, it gave a median 0.8 of the measured value, and 0.65 to 1.1 for eight in ten. About a quarter of those were measured as diffusivities, which we multiplied by our own heat capacities. For 19 oxide and nitride films the median was 0.8 too, but that range was 0.5 to 1.6, and it predicted the changes between one laboratory's films no better than assuming none. In–Zn and In–Ga–Zn oxides read 0.45 to 0.75, and no oxide of Hf or Zr could be checked. Other temperatures are nearly unchecked, and the cold values can be much lower still, as Si₃N₄'s was at 100 K.", "at_300_k_w_per_m_k": 0.713, "along_x_y_and_z_at_300_k_w_per_m_k": [0.703, 0.637, 0.8], "by_temperature_w_per_m_k": {"100 K": 0.376, "150 K": 0.505, "200 K": 0.597, "250 K": 0.664, "300 K": 0.713, "400 K": 0.778, "500 K": 0.816, "600 K": 0.84}}, "dielectric_response": {"method": "Perturbation theory in r²SCAN+rVV10 by our DFT code, on a shifted 2×2×2 mesh, with the ions' part from the harmonic modes at Γ. One soft mode can dominate that part in a cell.", "known_error": "These weren't themselves checked against measurements. In 356 oxide cells both constants were a median 2% above those of a method in VASP, whose static constant erred by about 25% against measured oxides. That one was 1.6 to 1.8 times too high for five of nine films with much La or Zr, and only 0.4 to 0.6 of the four highest measured constants, those of Nb₂O₅, SrTa₂O₆, LaLuO₃ and a bismuth borate.", "electronic_dielectric_constant": 4.33, "static_dielectric_constant": 19.6, "mean_born_charges_e": {"O": -2.53, "Ta": 6.22, "Zr": 5.3}}, "run_times": ["r²SCAN+rVV10 relaxation, perturbation theory with a field and Allen–Feldman sums in our DFT code (104 atoms): 635 s on 16 vCPUs (AMD EPYC)."]}